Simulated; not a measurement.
{"formula": "KMg3AlSi3O10(OH)2", "space_group": "P1", "property": "orbital make-up of the electronic states", "method": {"name": "r²SCAN, with Löwdin's projections of the states", "program": "our DFT code", "known_error": "In our tests on 61 crystals, our DFT code and VASP agreed within 0.05 eV on a centre and 1 point on a share nine times in ten, but another choice of orbitals often changes a share by 10 to 60% of itself, and typically moves a centre by 0.1 eV, or by 0.3 for an early metal's d and 0.7 for a metal's p."}, "notes": ["Our DFT code projects the states on free atoms' orbitals, made orthogonal by Löwdin's method, and our own script averages over energy, so counts and shares are approximate.", "A shell's centre is the mean energy of the middle 80% of its filled states, over all its element's atoms, and its marks are the means around their 10% and 90% points. Its count includes its share of the bonds, so a formally empty shell has one too.", "What a shell has below the lowest energy that is counted, as in the 2s bands of N, O and F, is left out, so its count can be short.", "Energies are from the valence-band top, and states are counted down to −12 eV, or −17 for K 3p. A shell may have gaps between its marks, so its centre is a mean and needn't be a level. Weight in a distant band can pull a mark far out, and the centre too.", "The shares of the highest filled and the lowest empty state are means over any states that are degenerate with them. Those within 0.3 eV can differ, since a flatter band nearby can outweigh that state.", "The remaining notes are on the crystal's structure and ground state.", "The gap in r²SCAN is typically 20 to 30% too narrow, by our tests."], "caution": "Some of these results are doubtful; see the notes after them.", "values": {"filled_shells": {"K 3p": {"electrons_per_atom": 6.0, "centre_eV": -11.36, "lower_mark_eV": -11.4, "upper_mark_eV": -11.3}, "Al 3p": {"electrons_per_atom": 0.7, "centre_eV": -2.87, "lower_mark_eV": -5.0, "upper_mark_eV": -1.1}, "H 1s": {"electrons_per_atom": 0.3, "centre_eV": -5.38, "lower_mark_eV": -6.1, "upper_mark_eV": -3.5}, "Si 3p": {"electrons_per_atom": 0.9, "centre_eV": -4.66, "lower_mark_eV": -7.2, "upper_mark_eV": -2.5}, "O 2p": {"electrons_per_atom": 5.3, "centre_eV": -2.54, "lower_mark_eV": -5.8, "upper_mark_eV": -0.4}}, "shares_within_0.3_eV_of_the_valence_band_top_percent": {"O 2p": 97, "the rest": 2}, "shares_within_0.3_eV_of_the_conduction_band_bottom_percent": {"H 1s": 13, "O 2p": 6, "Si 3p": 1, "the rest": 80}, "shares_of_the_highest_filled_state_percent": {"O 2p": 98, "the rest": 2}, "shares_of_the_lowest_empty_state_percent": {"H 1s": 12, "O 2p": 4, "the rest": 84}}, "structure": {"cell": {"a": 5.301, "b": 5.3, "c": 10.429, "alpha": 79.86, "beta": 84.04, "gamma": 59.99}, "sites": [["K", "1a", -0.0167, 0.0129, 0.0025], ["Mg", "1a", 0.3383, 0.8326, 0.5277], ["Mg", "1a", 0.6657, 0.1658, 0.5267], ["Mg", "1a", 0.9985, 0.5086, 0.527], ["Al", "1a", 0.6566, 0.7493, 0.7905], ["H", "1a", -0.0083, 0.1138, 0.7125], ["H", "1a", 0.0235, 0.8942, 0.3247], ["Si", "1a", 0.3425, 0.2596, 0.256], ["Si", "1a", 0.3236, 0.4142, 0.7942], ["Si", "1a", 0.6761, 0.5909, 0.2562], ["O", "1a", -0.0035, 0.1405, 0.6192], ["O", "1a", 0.0106, 0.87, 0.4178], ["O", "1a", 0.0015, 0.4773, 0.8488], ["O", "1a", 0.3355, 0.2123, 0.4113], ["O", "1a", 0.3309, 0.4662, 0.6336], ["O", "1a", 0.4021, 0.635, 0.8492], ["O", "1a", 0.507, 0.9442, 0.1979], ["O", "1a", 0.5178, 0.439, 0.1958], ["O", "1a", 0.5597, 0.0768, 0.8495], ["O", "1a", 0.6695, 0.5376, 0.4114], ["O", "1a", 0.6627, 0.8051, 0.6215], ["O", "1a", 1.0116, 0.4508, 0.1968]], "relaxed_in": "r²SCAN", "starting_structure": "a calculated one from the Materials Project"}, "ground_state": {"method": "r²SCAN", "program": "our DFT code", "energy_above_hull_meV_per_atom": 0, "magnetic_order": "none"}, "notes_on_the_results": {"notes": ["The highest energy at which K 3p holds most of the states is −11.31 eV, and the next band begins 1.30 eV above that.", "The rest of the states lies in shells that aren't named, such as most elements' outer s, or in no orbital, as between the atoms. At the conduction-band bottom it is so large that the named shells are a poor description. Most metals' empty p shells aren't projected on, so their neighbours' counts and shares take in part of that weight."]}, "run_times": {"this_property": ["Our DFT code, r²SCAN single point with density of states (22 atoms, 108 k-points, 864-point k-mesh for the density of states): 2.0 min on 16 vCPUs (AMD EPYC)."]}}